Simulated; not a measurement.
{"material": "amorphous SiO₂/largely crystalline HfO₂ with an oxide layer of 50% Hg and 50% Ta", "family": "dipole layers between amorphous silica and largely crystalline hafnia", "design": {"dopant": "Hg", "codopant": "Ta", "share": 50}, "added_cations_1e14_per_cm2": {"Hg": 3.63, "Ta": 3.63}, "method": "Learned potentials made this structure. NEP89 quenched the two films, and PET-MAD relaxed them, and then, with every mass set to 25 u, melted the middle of the stack at 5000 K, held it at 3200 K for 4.5 ps, cooled it to 1400 K in 9 ps and then to 100 K, and relaxed it. r²SCAN at 500 eV (PAW, Γ point, dipole correction) then relaxed it for up to 12 steps, towards 0.12 eV/Å. Atoms tagged 0 stayed where the potentials put them, and those tagged 2 moved as one body. The undoped stacks' and crystalline oxides' values were calculated beforehand in the DFT code, with the same PAW files. A threshold shift is the vacuum step of a blank, which is the same stack with a layer of HfO₂, less this stack's.", "check_against_measurements": "This method missed its check: for six elements, differences between mean shifts were 0.32 V off, where 0.25 was allowed and predicting no change gives 0.44. That supports a large change's direction, and not its size. The other quantities are unchecked. No measured shift was compared for Hg.", "limits": "There is no silicon channel, gate metal or fixed charge, and the layer was put at the interface by hand. The potentials have no explicit long-range electrostatics. PET-MAD's energies favour large dipoles more than r²SCAN's do, so it probably exaggerates differences between layers. The slab's free faces can set its gap. The melt's height is fixed by an assumed volume for each oxide, which the added thickness mostly repeats.", "note": "This is one small glass. Its step scatters from glass to glass by 0.6 to 1.2 V, depending on the layer, so only the mean of many is a prediction. A state's shares are as the DFT code divides it among the atoms, and another division would give other shares.", "zero_of_the_shifts": "The blank only adds HfO₂ to HfO₂, which should shift nothing, yet its vacuum step lies 0.26 ± 0.05 V from that of the stack with no layer, for an unknown cause. So the zero of these shifts is unsure by about that much, and those from the blank were mostly more negative than the measured ones.", "r2SCAN": {"vacuum_step_hafnia_less_silica_eV": 0.257, "slab_gap_eV": 0.738, "highest_filled_state_shares": {"O": 0.96, "Si": 0.0, "Hf": 0.04, "Hg": 0.0, "Ta": 0.0}, "lowest_empty_state_shares": {"O": 0.5, "Si": 0.01, "Hf": 0.01, "Hg": 0.45, "Ta": 0.02}, "threshold_shift_V": -1.141, "largest_force_left_eV_per_angstrom": 0.341, "dopants": {"Hg": {"effective_coordination_number": 3.09, "oxygen_bond_angstrom": 2.2, "share_of_its_oxygens_on_Si": 0.27, "share_of_its_oxygens_on_Hf": 0.45}, "Ta": {"effective_coordination_number": 4.58, "oxygen_bond_angstrom": 1.919, "share_of_its_oxygens_on_Si": 0.11, "share_of_its_oxygens_on_Hf": 0.67}}, "Si_O_Si_bridges": 45, "oxygens_on_one_Si": 6, "O_O_bonds": 0}, "structure_from_the_learned_potentials": {"cell_angstrom": [10.5, 10.5, 29.0], "elements": "O Si O O O O Si O O O Si O O Si O O Si Si Si O O Si O O O Si Si O Si O O O Si O O Si Si O O Si O Si O Si O O O O Si Si O O Si O O Si O O Si O O O O O O O Si O O O Si O O O Hf O O O O O Hf O O Hf O O Hf O O O Hf O O O Hf O O O Hf O Hf O O O O O O O O O O O Hf O O Hf Hf Hf O O Hf O O Hf Hf Hf Hf Hf Hf Hf O O O Hf Hf Hf O O O O O O Hf O O O Hg O Ta Hg O O O Hg O Hg O Ta O Ta O O Ta O O O", "tags": "0100100010110011011101001011001101001001100010000001001000010111011011111122122211121122122121122121112221121222221121222221212221111111211112121111111111111111111111", "positions_angstrom": [[7.891, 5.193, 6.204], [9.372, 1.749, 10.248], [6.822, 0.282, 7.934], [1.609, 0.13, 7.885], [1.726, 2.088, 10.094], [0.536, 1.276, 5.763], [8.693, 3.921, 6.868], [8.406, 7.182, 7.906], [5.011, 10.406, 9.794], [0.491, 7.145, 7.798], [6.082, 5.643, 10.853], [7.836, 1.732, 9.747], [2.058, 3.404, 5.254], [9.74, 7.282, 8.844], [7.51, 5.124, 10.346], [6.448, 7.051, 11.666], [4.563, 2.6, 8.143], [2.496, 8.228, 11.458], [8.983, 4.677, 9.957], [4.966, 5.959, 9.701], [5.439, 8.671, 7.638], [9.96, 9.306, 11.078], [3.94, 5.146, 5.116], [1.858, 6.798, 5.525], [9.855, 6.069, 9.955], [4.308, 0.776, 5.814], [2.702, 3.422, 10.278], [0.912, 8.737, 11.579], [6.03, 9.64, 8.788], [7.02, 7.79, 5.731], [2.973, 7.262, 12.68], [4.65, 1.382, 12.117], [7.302, 1.797, 8.2], [9.832, 8.733, 9.556], [4.41, 7.724, 5.37], [0.564, 7.515, 6.202], [7.053, 8.554, 11.355], [9.622, 7.086, 5.574], [4.414, 2.258, 5.066], [4.752, 10.447, 11.426], [6.999, 8.763, 9.748], [1.221, 1.483, 8.687], [6.127, 2.892, 8.241], [3.434, 6.524, 5.852], [9.519, 7.029, 15.974], [3.928, 3.719, 7.188], [5.436, 10.142, 5.457], [4.317, 1.161, 7.406], [8.194, 6.815, 6.325], [3.628, 3.622, 5.6], [8.135, 2.38, 6.916], [3.09, 8.406, 17.108], [0.884, 2.815, 6.184], [3.536, 6.479, 7.462], [10.124, 1.401, 8.861], [1.424, 10.497, 6.263], [8.848, 4.271, 8.429], [2.868, 0.084, 5.526], [5.616, 8.594, 6.021], [5.656, 4.49, 11.861], [0.703, 9.109, 5.944], [8.614, 8.711, 11.845], [9.58, 3.336, 10.738], [4.458, 7.322, 15.082], [10.112, 3.799, 6.095], [4.052, 2.774, 9.639], [3.432, 6.197, 9.122], [1.507, 2.741, 7.7], [2.527, 4.863, 9.49], [9.782, 0.459, 11.193], [3.336, 6.553, 14.123], [2.795, 7.444, 10.018], [6.607, 0.539, 14.969], [0.794, 0.783, 18.186], [9.9, 0.557, 22.405], [8.152, 9.941, 22.118], [2.626, 0.375, 16.305], [6.4, 9.619, 23.93], [8.151, 7.217, 21.926], [8.148, 1.967, 21.919], [4.754, 4.112, 16.126], [6.252, 0.736, 20.295], [0.777, 9.12, 14.867], [4.649, 8.471, 23.507], [9.978, 5.92, 20.345], [4.471, 0.352, 18.307], [1.149, 8.473, 23.511], [1.149, 4.694, 22.121], [9.311, 10.384, 16.481], [4.649, 9.942, 22.115], [8.149, 3.218, 23.505], [6.473, 6.014, 20.315], [8.15, 4.692, 22.118], [9.637, 3.176, 19.925], [4.72, 5.142, 19.642], [2.901, 1.926, 23.874], [2.904, 7.177, 23.883], [2.824, 4.037, 15.964], [6.4, 5.806, 22.409], [2.737, 0.963, 20.093], [7.91, 2.319, 19.786], [0.51, 1.862, 15.344], [4.647, 4.694, 22.119], [6.396, 7.178, 23.878], [6.399, 1.926, 23.872], [2.993, 6.035, 20.262], [3.494, 3.589, 19.859], [4.646, 7.218, 21.923], [5.072, 8.179, 18.933], [4.647, 1.968, 21.918], [9.896, 1.925, 23.877], [1.149, 9.943, 22.118], [2.899, 0.557, 22.403], [1.146, 7.22, 21.928], [4.771, 5.754, 17.634], [8.331, 6.974, 19.84], [8.151, 8.47, 23.509], [4.47, 3.316, 12.843], [2.898, 9.619, 23.931], [1.146, 1.97, 21.921], [4.648, 3.218, 23.504], [9.901, 9.617, 23.934], [9.897, 7.175, 23.887], [1.23, 7.01, 19.74], [9.899, 5.808, 22.412], [0.862, 2.196, 19.767], [1.148, 3.22, 23.507], [6.401, 0.555, 22.403], [2.898, 5.808, 22.411], [6.216, 9.854, 18.702], [1.212, 3.402, 18.272], [5.049, 2.79, 14.666], [2.213, 8.714, 19.73], [1.052, 3.493, 16.376], [2.558, 10.07, 18.436], [4.611, 2.03, 19.579], [6.399, 4.366, 23.932], [6.79, 5.076, 15.585], [4.961, 2.902, 17.624], [8.085, 6.125, 18.054], [1.144, 6.463, 17.758], [9.899, 4.366, 23.934], [9.566, 9.956, 18.635], [2.897, 4.366, 23.934], [1.931, 6.559, 14.957], [6.045, 9.61, 12.054], [8.007, 9.14, 15.178], [0.73, 9.077, 17.406], [8.396, 5.101, 16.572], [7.47, 1.923, 16.172], [10.061, 8.243, 19.558], [2.777, 3.652, 11.848], [6.206, 3.39, 19.877], [4.592, 0.518, 15.564], [7.815, 8.818, 19.186], [6.729, 7.097, 14.224], [4.043, 5.116, 13.944], [4.743, 7.672, 17.136], [6.076, 8.991, 16.776], [0.713, 0.099, 15.974], [8.147, 3.422, 17.452], [10.024, 4.569, 15.769], [0.794, 7.462, 16.204], [9.874, 0.638, 20.264], [3.383, 9.577, 11.594], [7.86, 0.787, 18.406]]}, "structure_after_r2SCAN": {"cell_angstrom": [10.5, 10.5, 29.0], "elements": "O Si O O O O Si O O O Si O O Si O O Si Si Si O O Si O O O Si Si O Si O O O Si O O Si Si O O Si O Si O Si O O O O Si Si O O Si O O Si O O Si O O O O O O O Si O O O Si O O O Hf O O O O O Hf O O Hf O O Hf O O O Hf O O O Hf O O O Hf O Hf O O O O O O O O O O O Hf O O Hf Hf Hf O O Hf O O Hf Hf Hf Hf Hf Hf Hf O O O Hf Hf Hf O O O O O O Hf O O O Hg O Ta Hg O O O Hg O Hg O Ta O Ta O O Ta O O O", "tags": "0100100010110011011101001011001101001001100010000001001000010111011011111122122211121122122121122121112221121222221121222221212221111111211112121111111111111111111111", "positions_angstrom": [[7.891, 5.193, 6.204], [9.357, 1.76, 10.252], [6.822, 0.282, 7.934], [1.609, 0.13, 7.885], [1.744, 2.06, 10.085], [0.536, 1.276, 5.763], [8.693, 3.921, 6.868], [8.406, 7.182, 7.906], [4.975, 10.356, 9.791], [0.491, 7.145, 7.798], [6.039, 5.626, 10.862], [7.824, 1.743, 9.746], [2.058, 3.404, 5.254], [9.74, 7.282, 8.844], [7.448, 5.06, 10.37], [6.435, 7.055, 11.696], [4.563, 2.6, 8.143], [2.419, 8.182, 11.41], [8.95, 4.675, 9.96], [4.934, 5.954, 9.718], [5.439, 8.671, 7.638], [9.923, 9.321, 11.065], [3.94, 5.146, 5.116], [1.858, 6.798, 5.525], [9.798, 6.081, 9.97], [4.308, 0.776, 5.814], [2.668, 3.428, 10.236], [0.89, 8.794, 11.524], [6.03, 9.64, 8.788], [7.02, 7.79, 5.731], [2.668, 7.092, 12.575], [4.564, 1.359, 12.034], [7.302, 1.797, 8.2], [9.793, 8.74, 9.545], [4.41, 7.724, 5.37], [0.564, 7.515, 6.202], [7.054, 8.572, 11.352], [9.622, 7.086, 5.574], [4.414, 2.258, 5.066], [4.715, 10.395, 11.421], [6.99, 8.747, 9.75], [1.221, 1.483, 8.687], [6.127, 2.892, 8.241], [3.434, 6.524, 5.852], [8.638, 7.22, 15.59], [3.928, 3.719, 7.188], [5.436, 10.142, 5.457], [4.317, 1.161, 7.406], [8.194, 6.815, 6.325], [3.628, 3.622, 5.6], [8.135, 2.38, 6.916], [2.454, 8.163, 17.022], [0.884, 2.815, 6.184], [3.536, 6.479, 7.462], [10.122, 1.414, 8.871], [1.424, 10.497, 6.263], [8.848, 4.271, 8.429], [2.868, 0.084, 5.526], [5.616, 8.594, 6.021], [5.562, 4.622, 12.009], [0.703, 9.109, 5.944], [8.6, 8.697, 11.849], [9.56, 3.345, 10.743], [3.934, 7.278, 14.957], [10.112, 3.799, 6.095], [4.052, 2.813, 9.638], [3.403, 6.198, 9.1], [1.507, 2.741, 7.7], [2.494, 4.868, 9.45], [9.732, 0.464, 11.194], [2.822, 6.416, 14.062], [2.758, 7.457, 9.958], [6.039, 0.08, 14.8], [0.152, 0.588, 18.032], [9.201, 0.394, 22.264], [7.454, 9.778, 21.977], [2.023, 0.191, 16.173], [5.702, 9.456, 23.789], [7.452, 7.054, 21.785], [7.449, 1.805, 21.778], [4.162, 3.847, 16.105], [5.592, 0.52, 20.174], [0.156, 9.021, 14.725], [3.95, 8.309, 23.366], [9.287, 5.754, 20.187], [3.829, 0.082, 18.211], [0.45, 8.31, 23.37], [0.45, 4.532, 21.98], [8.708, 10.312, 16.355], [3.95, 9.779, 21.975], [7.45, 3.056, 23.364], [5.834, 5.829, 20.153], [7.451, 4.53, 21.978], [8.931, 3.016, 19.681], [4.017, 5.018, 19.603], [2.202, 1.763, 23.733], [2.205, 7.014, 23.742], [2.266, 3.698, 15.807], [5.701, 5.643, 22.269], [2.053, 0.825, 19.918], [7.247, 2.09, 19.722], [-0.154, 1.786, 15.239], [3.948, 4.531, 21.978], [5.697, 7.015, 23.737], [5.7, 1.764, 23.732], [2.254, 5.854, 20.104], [2.862, 3.425, 19.564], [3.947, 7.056, 21.782], [4.463, 7.929, 18.879], [3.948, 1.805, 21.778], [9.197, 1.762, 23.736], [0.45, 9.78, 21.977], [2.2, 0.394, 22.263], [0.447, 7.058, 21.787], [4.142, 5.49, 17.512], [7.654, 6.791, 19.702], [7.452, 8.308, 23.368], [4.334, 3.262, 12.806], [2.199, 9.456, 23.79], [0.447, 1.807, 21.78], [3.949, 3.056, 23.364], [9.202, 9.455, 23.793], [9.198, 7.013, 23.746], [0.512, 6.878, 19.627], [9.2, 5.646, 22.272], [0.161, 2.042, 19.601], [0.449, 3.058, 23.366], [5.702, 0.392, 22.262], [2.199, 5.646, 22.27], [5.586, 9.663, 18.636], [0.511, 3.236, 18.065], [4.746, 2.654, 14.599], [1.556, 8.544, 19.604], [0.423, 3.442, 16.195], [1.9, 9.891, 18.328], [3.958, 1.84, 19.434], [5.7, 4.204, 23.791], [6.225, 5.105, 15.369], [4.425, 2.512, 17.435], [7.573, 5.886, 17.885], [0.302, 6.376, 17.56], [9.2, 4.203, 23.794], [8.904, 9.792, 18.485], [2.198, 4.204, 23.793], [1.397, 6.475, 14.827], [6.043, 9.613, 12.049], [7.301, 8.863, 15.23], [0.054, 8.883, 17.206], [7.867, 5.023, 16.325], [6.949, 1.597, 15.905], [9.384, 8.145, 19.526], [2.677, 3.656, 11.802], [5.562, 3.178, 19.714], [4.014, 0.163, 15.506], [7.195, 8.543, 18.764], [5.796, 6.612, 13.887], [3.61, 4.998, 13.952], [4.101, 7.438, 17.122], [5.4, 8.768, 16.684], [0.092, 0.002, 15.859], [7.712, 3.252, 16.868], [9.634, 4.892, 15.577], [0.051, 7.323, 15.981], [9.157, 0.511, 20.095], [3.418, 9.436, 11.656], [7.161, 0.606, 18.249]]}, "run_times": ["melt and quench of 2 cells with the learned potential PET-MAD, 64 runs (166 atoms): 2,967 to 5,848 s each on 4 vCPUs (AMD EPYC, Intel Xeon).", "r²SCAN relaxation, 120 runs (166 atoms): 178 to 1,209 s each on 16 vCPUs (AMD EPYC, Intel Xeon).", "HSE06 single point, 3 runs (166 atoms): 631 to 930 s each on 16 vCPUs (AMD EPYC, Intel Xeon)."]}